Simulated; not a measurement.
{"formula": "La9ScMg2", "space_group": "P4/mmm", "property": "orbital make-up of the electronic states", "method": {"name": "r²SCAN, with Löwdin's projections of the states", "program": "our DFT code", "known_error": "In our tests on 61 crystals, our DFT code and VASP agreed within 0.05 eV on a centre and 1 point on a share nine times in ten, but another choice of orbitals often changes a share by 10 to 60% of itself, and typically moves a centre by 0.1 eV, or by 0.3 for an early metal's d and 0.7 for a metal's p."}, "notes": ["Our DFT code projects the states on free atoms' orbitals, made orthogonal by Löwdin's method, and our own script averages over energy, so counts and shares are approximate."], "caution": "Some of these results are doubtful; see the notes after them.", "values": {"filled_shells": null, "shares_at_the_fermi_level_percent": null}, "structure": {"cell": {"a": 5.131, "c": 15.445}, "sites": [["La", "1a", 0, 0, 0], ["La", "2e", 0, 0.5, 0.5], ["La", "2g", 0, 0, 0.3341], ["La", "4i", 0, 0.5, 0.1649], ["Sc", "1c", 0.5, 0.5, 0], ["Mg", "2h", 0.5, 0.5, 0.334]], "relaxed_in": "r²SCAN", "starting_structure": "a calculated one from the Alexandria database"}, "ground_state": {"method": "r²SCAN", "program": "our DFT code", "energy_above_hull_meV_per_atom": 46, "magnetic_order": "antiferromagnetic"}, "notes_on_the_results": {"notes": ["A run for this analysis departs from the ground state's: a moment differs by 0.18 μB. So one of the two isn't converged, or they are in different states. For that reason its figures, which follow, don't count as the crystal's values. Filled states per atom, of the shells that this analysis covers, with their centre, and in brackets their mean energies around the 10% and the 90% mark: La 5d, 2.5 electrons at −0.85 eV (−2.17 to −0.19); La 4f, 0.1 electrons at −0.56 eV (−1.54 to −0.10); Sc 3d, 1.5 electrons at −0.66 eV (−1.26 to −0.13). Energies are from the Fermi level, and states are counted down to −12 eV, or −17 for La 5d and Sc 3d. A shell may have gaps between its marks, and a little weight in a distant band can pull either one far out. The d shells of La and Sc are wide enough to take in part of their neighbours' states, so their counts can be too high. The f shell of La is empty in the free atom, so what is counted in it is mixed in from other states, and depends much on the projection.", "A run for this analysis departs from the ground state's: a moment differs by 0.18 μB. So one of the two isn't converged, or they are in different states. For that reason its figures, which follow, don't count as the crystal's values. States at the Fermi level, per eV and per atom of each element: La 5d 1.196, La 4f 0.107 and Sc 3d 1.003. So the states there are 75% La 5d, 7% La 4f, 7% Sc 3d and 11% in other orbitals. The d shells of La and Sc are wide enough to take in part of their neighbours' states, so their shares can be too high. The f shell of La is empty in the free atom, so its share depends much on the projection. All the states, of both spins, per eV and atom: 1.197 at the Fermi level. Below it they average 1.352 over 0.3 eV and 1.389 over 1.5 eV, and above it 1.407 and 1.645. Within 1.5 eV of the Fermi level, and averaged over about 0.1 eV, that density is highest (2.19) at +1.15 eV. It is lowest (0.76) at the lower end of that range.", "The remaining notes are on the crystal's structure and ground state.", "DFT often gives a metal weak moments that the real one lacks, so this one's may not be real."]}, "run_times": {"this_property": ["Our DFT code, r²SCAN single point with density of states, 4 runs (24 atoms, 507-point k-mesh for the density of states, spin-polarised): from 3.3 min (147 k-points) to 11 min (363 k-points) on 16 vCPUs (AMD EPYC), summing to 28 min."]}}